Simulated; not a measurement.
{"formula": "RbSr4(BO3)3", "space_group": "Ama2", "property": "Seebeck coefficient against doping and temperature", "of": {"carriers": "holes"}, "method": {"name": "Boltzmann equation at a constant relaxation time, on r²SCAN's bands with spin–orbit coupling", "program": "The DFT code and BoltzTraP2 26.3.1", "known_error": "In our only tests with gaps over 1 eV in r²SCAN, on three oxides and TiCoSb, whose gaps reach 2.2 eV, it fell short of all 14 measured coefficients, typically by a third. Our checks add no k-points between the lines that a note describes, so a value can occasionally be off by several times what they show, above all where many bands cross near an edge, as in a supercell."}, "notes": ["Each mass is that of one parabolic band with as many holes and the same conductivity or Seebeck coefficient.", "The values without an axis are for grains of all orientations side by side.", "While one sign of carrier conducts, the coefficient depends on how the relaxation time changes with energy, and not on its length. The second set of values has scattering in proportion to the density of states, which in doped crystals missed measurements by more, nearly always falling short, and sometimes had the wrong sign.", "The highest power factor is sought among the dopings of 10¹⁷ to 10²¹ per cm³ that give the coefficient the carriers' own sign, and leave the Fermi level within 0.5 eV of the gap.", "Doping only moves the Fermi level in the static crystal's bands, which is crude at 10²¹ per cm³. Phonon drag and polarons are left out, and whether the crystal can be so doped or so heated isn't calculated.", "The remaining notes are on the crystal's structure and ground state.", "The gap in r²SCAN is typically 20 to 30% too narrow, by our tests."], "caution": "Some of these results are doubtful; see the notes after them.", "values": {"net_doping_per_cm3": [1e+18, 1e+19, 1e+20, 1e+21], "seebeck_coefficient_microvolt_per_K": {"300 K": [715, 517, 319, 126], "600 K": [759, 560, 362, 158], "900 K": [779, 581, 382, 179]}, "seebeck_coefficient_with_scattering_by_density_of_states_microvolt_per_K": {"300 K": [670, 472, 275, 91], "600 K": [738, 539, 341, 142], "900 K": [770, 572, 373, 174]}, "seebeck_coefficient_by_axis_microvolt_per_K": {"a": {"300 K": [714, 515, 317, 118], "600 K": [749, 551, 352, 146], "900 K": [764, 565, 366, 160]}, "b": {"300 K": [745, 547, 352, 187], "600 K": [802, 604, 405, 204], "900 K": [809, 611, 412, 207]}, "c": {"300 K": [708, 509, 312, 118], "600 K": [757, 559, 360, 159], "900 K": [791, 592, 394, 195]}}, "conductivity_over_relaxation_time_1e18_per_ohm_m_s": {"300 K": [0.003, 0.03, 0.3, 2.3], "600 K": [0.0016, 0.016, 0.16, 1.4], "900 K": [0.0011, 0.011, 0.11, 0.97]}, "conductivity_over_relaxation_time_by_axis_1e18_per_ohm_m_s": {"a": {"300 K": [0.0056, 0.056, 0.54, 4.3], "600 K": [0.0029, 0.029, 0.28, 2.4], "900 K": [0.0018, 0.018, 0.18, 1.6]}, "b": {"300 K": [0.0009, 0.009, 0.088, 0.74], "600 K": [0.00069, 0.0069, 0.068, 0.65], "900 K": [0.00056, 0.0056, 0.055, 0.53]}, "c": {"300 K": [0.0027, 0.027, 0.26, 2.0], "600 K": [0.0014, 0.014, 0.14, 1.1], "900 K": [0.00096, 0.0096, 0.095, 0.84]}}, "fermi_level_below_the_valence_band_top_eV": {"300 K": [-0.17, -0.11, -0.05, 0.02], "600 K": [-0.39, -0.27, -0.15, -0.02], "900 K": [-0.62, -0.44, -0.26, -0.07]}, "conductivity_mass_in_electron_masses": {"300 K": [9.2, 9.3, 9.5, 12], "600 K": [17, 17, 17, 20], "900 K": [25, 25, 25, 29]}, "seebeck_mass_in_electron_masses": {"300 K": [5.6, 5.6, 5.5, 4.8], "600 K": [3.9, 3.9, 3.8, 3.3], "900 K": [3.0, 3.0, 3.0, 2.7]}, "highest_power_factor_over_relaxation_time_1e10_W_per_m_K2_s": {"300 K": 4.4, "600 K": 3.7, "900 K": 3.2}, "doping_at_that_power_factor_per_cm3": {"300 K": 5e+20, "600 K": 6e+20, "900 K": 8e+20}, "seebeck_coefficient_at_that_power_factor_microvolt_per_K": {"300 K": 189, "600 K": 200, "900 K": 203}, "gap_of_these_bands_eV": 5.09}, "structure": {"cell": {"a": 11.034, "b": 12.09, "c": 6.912}, "sites": [["Rb", "4b", 0.25, 0.0832, -0.0013], ["Sr", "4a", 0, 0, 0.4664], ["Sr", "4b", 0.25, 0.353, 0.2449], ["Sr", "8c", 0.0297, 0.2855, 0.6132], ["B", "4a", 0, 0, 0.8976], ["B", "4b", 0.25, 0.1248, 0.4373], ["B", "4b", 0.25, 0.3297, 0.8254], ["O", "4a", 0, 0, 0.0962], ["O", "4b", 0.25, 0.0421, 0.5715], ["O", "4b", 0.25, 0.3505, 0.6303], ["O", "8c", 0.0254, 0.4031, 0.2977], ["O", "8c", 0.1416, 0.1677, 0.3619], ["O", "8c", 0.1416, 0.3143, 0.9259]], "relaxed_in": "r²SCAN", "starting_structure": "a calculated one from the Materials Cloud three-dimensional crystals database, as copied in the data set Massive Atomic Diversity"}, "ground_state": {"method": "r²SCAN", "program": "dft", "energy_above_hull_meV_per_atom": 0, "magnetic_order": "none"}, "notes_on_the_results": {"notes": ["The holes are so heavy that they may hop rather than move in bands, which the calculation assumes.", "The bands have a gap of 5.09 eV, against a gap of 5.09 eV without spin–orbit coupling.", "Within 0.3 eV of their top, the valence bands have maxima at the zone-boundary point k = (0, 1, 0) (one valley), at Γ (one valley, 0.01 eV lower) and at the zone-boundary point k = (0.5, 0, 0) (one valley, 0.07 eV lower). Here k is in the reciprocal axes of the conventional cell. Valleys with a barrier of under 15 meV between them count as one. Where two bands cross, the interpolation can make the crossing look like a valley.", "The sums count the calculated bands' states within 1.2 eV of the band edges, with BoltzTraP2's limit on the Fermi function's argument (fd._FD_XMAX) set to 60. For the second set, our script finds the mean squared velocity at each energy in bins of 0.005 meV, on up to eight randomly shifted k-meshes.", "BoltzTraP2 interpolated the bands from 186 k-points that symmetry leaves distinct, and misses further points near the edges by about 1 meV. The crystal's lattice planes lie up to 11.0 Å apart, so each k-point near a band edge was put on a line of 12 across the zone, at right angles to those planes. As a check, the sums were repeated with lines of half as many, and with a Fourier series that is smoother from one line to the next, each time with other random shifts. That changes the given tables of Seebeck coefficients and conductivities by 5% or less, with a coefficient's size taken as at least 86 μV/K and at most 500."]}, "run_times": {"this_property": ["r²SCAN+SOC single point with band energies, 3 runs (34 atoms, 24 k-points): from 44 s (bands at 14 k-points) to 1.7 min (bands at 59 k-points) on 16 vCPUs (Intel Xeon), summing to 3.9 min.", "r²SCAN+SOC single point with band energies (34 atoms, 24 k-points, bands at 125 k-points): 4.8 min on 16 vCPUs (Intel Xeon).", "BoltzTraP2, band interpolation and Boltzmann transport, 3 runs (34 atoms, 44 bands): from 49 s (121 irreducible k-points) to 63 s (186 irreducible k-points) on 4 vCPUs, summing to 2.9 min.", "BoltzTraP2, band interpolation and search for valleys (34 atoms, 44 bands, 67 irreducible k-points): 2 s on 4 vCPUs (Intel Xeon).", "Together these used 2.5 vCPU-hours."]}}